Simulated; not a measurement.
{"formula": "Hg(AsF6)Cl", "space_group": "C2", "property": "spin–orbit splittings at the band edges", "method": {"name": "r²SCAN with spin–orbit coupling", "program": "dft", "known_error": "In our tests on 11 semiconductors with no atom heavier than tellurium, r²SCAN's split-off energies were typically 5% under the measured ones (in Carrier and Wei, arXiv:cond-mat/0403409), while its gaps are usually too narrow, and its spin splittings have had only one test against measurement (Sakano et al., arXiv:1205.3005)."}, "notes": ["The bands, and so the gap, were made self-consistent with spin–orbit coupling, with no atom moved.", "Coordinates of k are in the reciprocal axes of the conventional cell.", "The remaining notes are on the crystal's structure and ground state.", "The gap of a halide in r²SCAN is typically 25 to 35% too narrow, by our tests."], "values": {"r²SCAN_gap_without_the_coupling_eV": 2.64, "r²SCAN_gap_with_the_coupling_eV": 2.62, "valence_top_at": "near k = (0.5, 0, −0.5)", "conduction_bottom_at": "near k = (0, 0, 0.01)", "valence_spin_splitting_meV": 7, "conduction_spin_splitting_meV": 4, "conduction_spin_splitting_coefficient_α_eV_Å": 0.25}, "structure": {"cell": {"a": 7.984, "b": 8.277, "c": 4.524, "beta": 103.69}, "sites": [["Hg", "2a", 0, 0, 0], ["As", "2a", 0, 0.5805, 0], ["Cl", "2b", 0, 0.1085, 0.5], ["F", "4c", 0.0956, 0.7374, 0.249], ["F", "4c", 0.101, 0.4371, 0.2533], ["F", "4c", 0.1777, 0.5866, 0.8372]], "relaxed_in": "r²SCAN", "starting_structure": "a calculated one from the Alexandria database"}, "ground_state": {"method": "r²SCAN", "program": "dft", "energy_above_hull_meV_per_atom": 0, "magnetic_order": "none"}, "notes_on_the_results": {"notes": ["Without the coupling, neither edge is a threefold level that lies clear of the other bands, so no split-off energy is given.", "Spins at the valence edge: the band's two branches lie 7.5 meV apart. The edge is a valley away from the k-points at which time reversal makes them meet, so it has no linear coefficient. Of such points the band comes nearest to the edge at the zone-boundary point k = (0.5, 0.5, −0.5), 3.4 meV lower, near which its branches part by 2αk, with α of 0.08 eV Å roughly along [0 0 1] and next to nothing across it.", "Spins at the conduction edge: the band's two branches lie 3.7 meV apart. The edge lies 0.007 Å⁻¹ from Γ, where time reversal makes them meet, and under 1 meV lower than the band there. Near Γ they part by 2αk, with a linear coefficient α of 0.25 eV Å along [0 0 1] and next to nothing across it. The spins keep mostly to one axis, along [3 0 1]. Their component along it makes up 100% of their squared length, with each direction of k weighted by its splitting squared. Rashba's pattern makes up 49% of the spins' squared length, with the same weights.", "The remaining notes are on the crystal's structure and ground state.", "The crystal's relaxation began in space group P1 with 9 atoms in the primitive cell, and ended within 0.03 Å of the higher symmetry of space group C2."]}, "run_times": {"this_property": ["r²SCAN+SOC single point with band energies (9 atoms, 72 k-points, with a search for the band edges over many further k-points): 20 s on 16 vCPUs (AMD EPYC)."]}}